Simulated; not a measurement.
{"material": "amorphous Ga₉₁Ge₉ oxide", "family": "amorphous oxide semiconductors", "design": {"base": "Ga", "second": "Ge", "second_percent": 9, "third": null, "third_percent": 0, "fourth": null, "fourth_percent": 0}, "nominal_atomic_percent": {"Ga": 35.76, "Ge": 3.54, "O": 60.71}, "method": "The learned potential PET-MAD-S 1.6 cooled 6 melts of about 100 atoms (starting temperature 2900 to 3200 K) at 64 to 70 K/ps, with its pressure corrected to DFT's, to 45% of their starting temperature, and then to 300 K in a few ps. r²SCAN+rVV10 then relaxed each glass's atoms and volume at 0 K. Springs kept the hot anions from pairing. So fast a quench leaves more disorder than a real glass has, and the composition may really crystallise or unmix. VASP then calculated the cells in r²SCAN+rVV10 at one k-point, without spin. A cell counts as relaxed if no force is over 0.15 eV/Å. A learned potential proposes how the ions follow a strain or a field, and directions in which it slides are pinned. That can leave one cell's modulus a fifth too high. The moduli are Voigt's averages, an upper bound. Neighbours are counted within 1.32 times the cation's usual distance to its three nearest anions, and their means are over the cations. The mean bond length averages each kind of bond's median. The formation energy is from the elements' crystals and molecules, whose runs had their own cutoff and k-meshes, with no correction. The electrons' responses are plain r²SCAN's. The spectrum is of independent electrons on a finer mesh, with the empty bands raised by HSE06's shift. Tauc's line is fitted where α is 30,000 to 200,000 per cm, and no gap is given where it ends well below the cells' lowest transitions. The index is at 633 nm, from ε∞ in a finite field, with that spectrum's dispersion.", "check_against_measurements": {"summary": "Against measurements on dense films and bulk glasses of oxides and oxynitrides, this method's mean error, and its root-mean-square error in a change, were: density 1% low and 5% (45 cases); Young's modulus 18% low and 21% (29 cases); index 1% high and 3% (34 cases); dielectric constant κ 3% low and 37% (76 cases); Tauc gap 13% low and 23% (31 cases, and 1 with no value). Over amorphous materials of all sorts, they were 1% high and 2% for 50 bond lengths, and 1% high and 13% for 53 coordination numbers. No formation energy or thermal conductivity was compared.", "properties": {"density": {"bar": "met", "least_change_taken_as_resolved": "12%"}, "Young's modulus": {"bar": "missed, with an error in a change of 21% (23% among films), against a bar of 11% and 64% for predicting no change", "least_change_taken_as_resolved": "26%"}, "refractive index": {"bar": "missed, with an error in a change of 4.1% among films, against a bar of 3.5% and 19% for predicting no change", "least_change_taken_as_resolved": "7%"}, "dielectric constant κ": {"bar": "missed, with an error in a change of 37% (45% among films), against a bar of 15% and 90% for predicting no change", "least_change_taken_as_resolved": "57%"}, "mean bond length": {"bar": "missed, with an error in a change of 2.7% among films, against a bar of 2% and 22% for predicting no change", "least_change_taken_as_resolved": "4%"}, "mean coordination number": {"bar": "missed, with an error in a change of 13% (15% among films), against a bar of 10% and 69% for predicting no change", "least_change_taken_as_resolved": "17%"}}}, "density_g_per_cm3": {"mean": 5.223, "standard_error": 0.082, "cells": 6}, "youngs_modulus_gpa": {"mean": 119.357, "standard_error": 5.722, "cells": 6}, "refractive_index": {"mean": 1.895, "standard_error": 0.017, "cells": 4}, "static_dielectric_constant": {"mean": 11.393, "standard_error": 0.992, "cells": 4}, "mean_coordination": {"mean": 4.641, "standard_error": 0.063, "cells": 6}, "mean_bond_length_angstrom": {"mean": 1.891, "standard_error": 0.005, "cells": 6}, "formation_energy_ev_per_atom": {"mean": -1.974, "standard_error": 0.004, "cells": 6}, "reuss_lower_bound_on_youngs_modulus_gpa": 113.667, "neighbours": {"Ga": {"O": {"number": 4.662, "median_distance_angstrom": 1.9}}, "Ge": {"O": {"number": 4.429, "median_distance_angstrom": 1.789}}, "O": {"Ga": {"number": 2.751, "median_distance_angstrom": 1.9}, "Ge": {"number": 0.254, "median_distance_angstrom": 1.789}}}, "notes_on_the_results": {"remarks": ["HSE06's highest filled and lowest empty levels at Γ, which may be a defect's, lie 3.40, 3.26, 3.61, 3.42 eV apart in the cells. It puts the six levels on each side of the gap 1.26 eV further apart, on average, than r²SCAN does.", "No Tauc gap is given, since the fitted line ends below the cells' lowest transitions.", "The cells' own indices are 1.890, 1.909, 1.930, 1.850, and those cells' mean density is 5.259 g/cm³."]}, "run_times": ["melt and quench on the learned potential PET-MAD-S 1.6 (with VASP's single points, to correct its pressure), 6 runs (99 to 102 atoms): 2,317 to 5,276 s each on 16 vCPUs (AMD EPYC, Intel Xeon).", "r²SCAN+rVV10 relaxation in VASP, 6 runs (99 to 102 atoms): 455 to 2,663 s each on 16 vCPUs (AMD EPYC, Intel Xeon).", "r²SCAN response to a field in VASP, 4 runs (99 to 102 atoms): 2,506 to 4,843 s each on 16 vCPUs (AMD EPYC).", "r²SCAN+rVV10 force constants in VASP, 4 runs (99 to 102 atoms): 1,022 to 2,897 s each on 16 vCPUs (AMD EPYC, Intel Xeon).", "r²SCAN+rVV10 elastic constants in VASP, 6 runs (99 to 102 atoms): 1,969 to 3,846 s each on 16 vCPUs (AMD EPYC, Intel Xeon).", "HSE06 levels in VASP, 4 runs (99 to 102 atoms): 234 to 613 s each on 16 vCPUs (AMD EPYC, Intel Xeon).", "r²SCAN optical spectrum in VASP, 4 runs (99 to 102 atoms): 1,353 to 4,030 s each on 16 vCPUs (AMD EPYC, Intel Xeon)."]}